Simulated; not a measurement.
{"formula": "Mo2Cr3B2", "space_group": "C2/m", "property": "magnetic ground state among collinear orders", "method": {"name": "r²SCAN", "program": "dft", "known_error": "On metals of V to Ni other than oxides and halides in our tests, it told rightly whether a magnet has a net moment or is an antiferromagnet in 82 of 96, made strong magnets' net moments 14% too large on average, and gave moments to 13 of 22 that have no magnetic order. Its competing phases and elements may have used any of our builds. Put on one zero, their energies agreed within 0.13 meV per atom in nine of ten, but about one magnetic run in fifty ended in another state."}, "notes": ["The moments are spins alone, and a site's is that within a sphere whose radius is about 0.4 of its atom's shortest bond.", "A label such as Cr1 counts that element's sites, in the structure's order.", "r²SCAN puts the magnetic metals Cr, Fe and Co too low in energy beside many of their compounds, so one that has been made can seem unstable, most of all where that element is among its competing phases.", "Plain r²SCAN's moments in the antiferromagnetic metals that we tested were about right where the measured ones are large, but 1 to 2 μB too high where those are about 2 μB or less. Plain r²SCAN also gives moments, small or large, to many metals that have no magnetic order."], "caution": "Some of these results are doubtful; see the notes after them.", "values": {"magnetic_order": "antiferromagnetic", "kind_of_order_is_decided_in_this_method": true, "net_moment_μB_per_formula_unit": 0.0, "site_moments_μB": {"Mo": [0.19, -0.19], "Cr1": [1.4, -1.4], "Cr2": [1.21, -1.21], "B": [0.03, -0.03]}, "list_of_orders": [{"order": "the ground state's order (spins opposed in all of the Cr1–Cr2 pairs at 2.39 Å, all of the Cr2–Cr2 pairs at 4.74 Å and none at 4.78 Å)", "energy_meV_per_magnetic_atom": -23}, {"order": "spins opposed in all of the Cr1–Cr2 pairs at 2.39 Å, none of the Cr2–Cr2 pairs at 4.74 Å and none at 4.78 Å (0.8 μB on Cr)", "energy_meV_per_magnetic_atom": -9.3}, {"order": "no moments", "energy_meV_per_magnetic_atom": 0}]}, "structure": {"cell": {"a": 8.669, "b": 3.049, "c": 5.861, "beta": 97.54}, "sites": [["Mo", "4i", 0.3667, 0, 0.6371], ["Cr", "2a", 0, 0, 0], ["Cr", "4i", 0.32, 0, 0.1434], ["B", "4i", 0.071, 0, 0.6303]], "relaxed_in": "r²SCAN", "starting_structure": "a calculated one from the Alexandria database"}, "ground_state": {"method": "r²SCAN", "program": "dft", "energy_above_hull_meV_per_atom": 74}, "notes_on_the_results": {"notes": ["By their coarse meshes of k-points, the list's energies can be several meV off.", "Spins are opposed in all of the Cr1–Cr2 pairs at 2.41 Å and in all of the Cr2–Cr2 pairs at 2.47 Å. The spins form alternating (010) layers, 1.5 Å apart.", "This is the lowest state found from 20 collinear starts. The list's distances and energies, per Cr, are from rougher runs with fewer k-points, on the structure relaxed from parallel spins. With the two compared states relaxed and with the full k-points, this state lies 33 meV per Cr below the state without moments."]}}